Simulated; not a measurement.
{"formula": "Cs2HgTeBr6", "space_group": "Fm-3m", "property": "plasma frequency and Fermi velocity", "method": {"name": "r²SCAN+rVV10", "program": "The DFT code and BoltzTraP2 26.3.1", "known_error": "In our tests on 28 metals, its plasma frequencies missed the measured ones by 13% in the median and were mostly too high, most of all in the magnets Fe and FeSn, at 1.7 and 2.6 times the measured."}, "notes": ["BoltzTraP2 interpolated the bands from 969 irreducible k-points. The sums over the Fermi surface are at 300 K, without spin–orbit coupling. The plasma frequency is Drude's, unscreened. All electrons are taken to have one mean free path λ, which isn't calculated. Correlations that make electrons heavier are left out."], "caution": "Some of these results are doubtful; see the notes after them.", "values": {"plasma_frequency_eV": 0.74, "rms_fermi_velocity_1e5_m_per_s": 4.88, "resistivity_times_mean_free_path_1e-16_ohm_m2": 558}, "structure": {"cell": {"a": 11.401}, "sites": [["Cs", "8c", 0.25, 0.25, 0.25], ["Hg", "4a", 0, 0, 0], ["Te", "4b", 0.5, 0.5, 0.5], ["Br", "24e", 0.2557, 0, 0]], "relaxed_in": "r²SCAN+rVV10", "starting_structure": "a calculated one from the Open Quantum Materials Database"}, "ground_state": {"method": "r²SCAN+rVV10", "program": "dft", "energy_above_hull_meV_per_atom": 95, "magnetic_order": "none"}, "notes_on_the_results": {"notes": ["On their own k-mesh, these sums have 0.033 states per eV and atom at the Fermi level.", "In this method it has few carriers, whose number rests on a slight overlap of the bands, so these figures are only rough."]}, "run_times": {"this_property": ["r²SCAN+rVV10 single point with band energies, 2 runs (10 atoms, 5×5×5 k-mesh): 17 s (bands at 16 k-points) and 22 s (bands at 29 k-points) on 4 vCPUs (Intel Xeon).", "r²SCAN+rVV10 single point with band energies, 9 runs (10 atoms, 5×5×5 k-mesh): from 7 s (bands at 145 k-points) to 51 s (bands at 969 k-points) on 16 vCPUs (Intel Xeon), summing to 3.4 min.", "BoltzTraP2, band interpolation and Boltzmann transport, 6 runs (10 atoms, 3 bands): from 4 s (29 irreducible k-points) to 12 s (969 irreducible k-points) on 4 vCPUs (AMD EPYC), summing to 34 s.", "Together these used 59 vCPU-minutes."]}}